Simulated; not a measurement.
{"formula": "Y4MnS7", "space_group": "Cm", "property": "magnetic ordering temperature, exchange couplings and magnons", "method": {"name": "r²SCAN fit to collinear orders' energies, with a classical Monte Carlo", "program": "The DFT code and UppASD 6.0.2", "known_error": "On insulators in our tests, it came within a quarter of the measured ordering temperature for 8 of 17, and was mostly too high."}, "notes": ["These values belong to the calculated collinear order, which may well not be the real one, and another order would have others.", "The couplings are from the energies of collinear orders, with the relaxed crystal held. 10 runs were made, in cells of up to 24 atoms. The k-meshes have 18 to 24 points.", "The Curie–Weiss temperature is much rougher than an ordering temperature, and can have the wrong sign where couplings compete.", "A coupling's neighbours are the number of such pairs that an atom of its first site has, on average.", "With the same couplings, quantum spins S would have mean-field and Curie–Weiss temperatures (S + 1)/S times as large as these classical ones.", "For Cr, Mn, Fe and Ni, r²SCAN's couplings are about 1.2 to 2.2 times too strong (judging by Alaei et al., arXiv:2504.15764). Classical spins order too low, which partly hides that in the temperature.", "The remaining notes are on the crystal's structure and ground state.", "r²SCAN can choose the wrong magnetic order, or give one to a crystal that really has none."], "caution": "Some of these results are doubtful; see the notes after them.", "structure": {"cell": {"a": 12.553, "b": 3.806, "c": 11.473, "beta": 105.22}, "sites": [["Y", "2a", 0, 0, 0], ["Y", "2a", 0.1179, 0, 0.4387], ["Y", "2a", 0.3073, 0, 0.2023], ["Y", "2a", 0.6929, 0, 0.7967], ["Mn", "2a", 0.8893, 0, 0.5846], ["S", "2a", 0.0368, 0, 0.7822], ["S", "2a", 0.2724, 0, 0.6525], ["S", "2a", 0.3393, 0, 0.9534], ["S", "2a", 0.5041, 0, 0.5167], ["S", "2a", 0.6602, 0, 0.0578], ["S", "2a", 0.7483, 0, 0.3667], ["S", "2a", 0.9642, 0, 0.2216]], "relaxed_in": "r²SCAN", "starting_structure": "a calculated one from the Materials Project"}, "values": {"neel_temperature_K": null, "mean_field_temperature_K": null, "curie_weiss_temperature_K": -34, "model_keeps_the_order": null, "magnon_bandwidth_meV": null, "mean_spins_with_what_they_induce_μB": {"Mn": 5.0}, "chief_couplings": [{"pair": "Mn–Mn", "distance_Å": 3.81, "neighbours": 2, "spins": "opposed", "J_meV": -3.42}, {"pair": "Mn–Mn", "distance_Å": 6.56, "neighbours": 4, "spins": "half opposed", "J_meV": -0.5}]}, "measured": ["Measured on MnY4S7 (monoclinic, Y5S7 type, C2/m): Curie-Weiss temperature -20 K (magnetic susceptibility)."], "ground_state": {"method": "r²SCAN", "program": "dft", "energy_above_hull_meV_per_atom": 34, "magnetic_order": "antiferromagnetic"}, "notes_on_the_results": {"notes": ["They are fitted to E = −Σ J e·e over pairs of unit vectors, so a positive J favours parallel spins. There are 3 couplings, out to 11.5 Å, which take in those of longer bonds. Of the couplings, 1 is too small to tell from none, and taken as none. The fit has no separate term for one bond within that reach. The fit misses the energies by 0.06 meV per spin, where those energies span 7.9 meV per spin.", "All of one atom's couplings add up to: Mn +6.84 meV. In such a sum each counts as positive where it favours this order. In the model, parallel spins lie 7.8 meV per spin above this order, with the structure held.", "Cooled in UppASD, the model ends in a spiral or canted state, 0.04 meV per spin below this order. That gain is 1.1% of the cooled state's energy. In that state the Mn–Mn pairs at 6.56 Å that are parallel in this order have a mean cosine of 0.00, and the Mn–Mn pairs at 6.56 Å that are opposed in this order have a mean cosine of −0.14. The gain is under twice what the fit misses its own energies by, so it doesn't show which state is really lower.", "In a classical Monte Carlo (UppASD) the cooled state orders at 2.3 K, against 27 K in mean field. Since that state isn't the collinear order that was calculated, neither of its temperatures is given as a value. In one direction its order has next to no stiffness, since its layers or chains are hardly coupled or since couplings cancel, and a lone layer or chain of such spins never quite orders. So the Monte Carlo's figure is only an estimate: the temperature at which the order spreads across the finite sample that was simulated, or across one of its layers. Whether and where the real crystal orders would depend on its anisotropy and on quantum fluctuations, which are left out.", "The remaining notes are on the crystal's structure and ground state.", "Without a U, the gap in r²SCAN of a compound with moments on an open d shell can be several times too narrow."]}, "run_times": {"this_property": ["r²SCAN single point, 8 runs (24 atoms, spin-polarised): from 12 s (20 k-points) to 21 s (24 k-points) on 16 vCPUs (AMD EPYC), summing to 2.2 min.", "r²SCAN single point, 2 runs (24 atoms, 18 k-points, spin-polarised): 41 to 49 s each on 4 vCPUs (AMD EPYC).", "UppASD, classical Heisenberg Monte Carlo temperature scan with the model's ground state (2 spins and 6 couplings per cell, supercells of some thousands of spins): 59 s on 16 vCPUs (AMD EPYC).", "Together these used 57 vCPU-minutes."]}}